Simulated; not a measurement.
{"formula": "CaGeO3", "space_group": "I4_1/a", "property": "point defect", "of": {"defect": "interstitial H"}, "method": {"name": "r²SCAN supercell at one k-point, searched from several starting structures in PBEsol, corrected for its size, and set against HSE06's band edges", "program": "VASP 6.6.1, with our DFT code for the band edges and the permittivity, and pydefect 0.10.1 for the correction", "known_error": "Hydrogen's levels were 0.07 eV from measured ones on average in eight semiconductors, though in wide gaps it came out deep where a shallow state is also seen; formation energies were 0.5 eV off for Schottky and Frenkel pairs, nearly all in halides, and a like calculation of neutral oxygen vacancies was 0.8 eV off."}, "notes": ["Charges from +1 to −1 were calculated, in a supercell of 80 atoms whose images lie 10.8 Å apart. There, at one mean-value k-point, away from Γ, VASP relaxed eleven defect structures with PBEsol, and then, with r²SCAN, the best at each charge that the defect held. A relaxation stops, often at its first step in the second functional, once it is predicted to gain under 4 meV more in the first or 8 meV in the second, and that gain is counted. One that runs out of steps may have up to 50 meV left. The size correction (after Kumagai and Oba) uses a static permittivity of 10.0 to 10.4 by axis.", "Only its likeliest places were calculated, so a lower one may have been missed. Only the nearest neighbours are listed, so longer bonds may be left out. HSE06 often makes so wide a gap too narrow, by a few tenths of an eV or, in the widest, by over 2 eV, so levels may lie further from one edge or both than is given, and one just inside the true gap may be missed. The edges' error also passes into the formation energies of charged states, and of those with a shallow or localised carrier.", "The remaining notes are on the crystal's structure and ground state.", "The measured crystal that matches it was made under high pressure, and may be only metastable at normal pressure.", "The gap in r²SCAN is typically 20 to 30% too narrow, by our tests."], "caution": "Some of these results are doubtful; see the notes after them.", "structure": {"origin_choice": 2, "cell": {"a": 12.519, "c": 12.363}, "sites": [["Ca", "8c", 0, 0, 0], ["Ca", "8e", 0, 0.25, 0.373], ["Ca", "16f", 0.1244, 0.0034, 0.2473], ["Ge", "4a", 0, 0.25, 0.125], ["Ge", "4b", 0, 0.25, 0.625], ["Ge", "8d", 0, 0, 0.5], ["Ge", "16f", 0.1266, 0.0148, 0.7429], ["O", "16f", 0.0305, 0.0666, 0.8292], ["O", "16f", 0.0406, 0.1468, 0.5346], ["O", "16f", 0.0423, 0.4569, 0.3606], ["O", "16f", 0.0677, 0.3332, 0.0331], ["O", "16f", 0.1391, 0.4739, 0.5563], ["O", "16f", 0.1717, 0.0384, 0.0503]], "relaxed_in": "r²SCAN", "starting_structure": "a measured one from the Crystallography Open Database"}, "values": {"host_band_gap_eV": 4.58, "stable_charges": [1, -1], "transition_levels": [{"charges": "+1/-1", "above_valence_band_eV": 4.24, "below_conduction_band_eV": 0.34}], "formation_energy_with_fermi_level_at_valence_band_top_eV": {"+1": -2.4, "-1": 6.07}, "formation_energy_with_fermi_level_in_mid_gap_eV": -0.11, "growth_for_these_energies": {"favours_the_defect": "most", "chemical_potentials_from_elements_at_0_K_eV": {"H": -0.71}, "in_equilibrium_with": ["H₂ gas at 1000 K and 1 bar"]}}, "ground_state": {"method": "r²SCAN", "program": "our DFT code", "energy_above_hull_meV_per_atom": 0, "magnetic_order": "none"}, "notes_on_the_results": {"notes": ["Aligned by the mean electrostatic potential, HSE06's valence-band top lies 0.81 eV below r²SCAN's, and its conduction-band bottom 0.34 eV above r²SCAN's, whose gap is 3.42 eV with the supercell's settings. Unless it is said below, a deep level stays put while those edges move, so its depth changes by that edge's shift.", "The level (+1/−1) takes more than one electron at once (negative U), and there the charge 0 lies 0.20 eV higher with its electron self-trapped (and its self-interaction taken out).", "At a charge of +1, it has 1 O at 1.07 Å. At a charge of −1, it has 2 Ge at 1.55 to 1.81 Å.", "These further numbers aren't settled. The distortion that traps the electron costs 1.73 eV, so that its light would peak at 2.71 eV.", "With the Fermi level at the valence-band top, the formation energy is 2.04 eV at a charge of 0. By these runs that charge is never stable.", "H₂ is taken as no richer than at 1000 K and 1 bar, and all else is at 0 K. Steam and hydrogen's other gaseous compounds are counted only as solids at 0 K, so in a crystal that hydrogen reduces easily the true formation energy is higher. With the Fermi level less than 2.40 eV above the valence-band top its energy is below zero, so it would form until it had pushed the Fermi level back."]}, "run_times": {"this_property": ["Our DFT code, r²SCAN single point (80 atoms, 16 k-points): 16 s on 16 vCPUs (AMD EPYC).", "Our DFT code, HSE06 single point (80 atoms, 4 k-points): 3.2 min on 32 vCPUs (AMD EPYC).", "Our DFT code, r²SCAN single point with band energies (80 atoms, 3×3×3 k-mesh, bands at 4 k-points): 24 s on 16 vCPUs (AMD EPYC).", "Our DFT code, r²SCAN DFPT Γ-point phonons, permittivity and Born charges with their ground state (80 atoms, 16 k-points, further k-points of its own for the field's response): 5.7 min on 16 vCPUs (AMD EPYC).", "pydefect, finite-size charge corrections, 14 runs: 2 to 3 s each on 4 vCPUs, summing to 30 s.", "Its runs, timed or not, include those on the perfect crystal, and any on an element, but not those behind its hull of competing phases."]}}